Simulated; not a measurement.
{"formula": "Ag2HfTeO6", "space_group": "Fm-3m", "property": "band gap", "method": {"name": "HSE06, without phonons or spin–orbit coupling, but for the values that name the coupling", "program": "dft", "known_error": "In our tests on nine compounds of Cu with an early transition metal, HSE06 was usually too wide, by 0.3 eV on average, and in two such oxides of Ag it was within 0.25."}, "notes": ["The change that spin–orbit coupling makes to the gap is from HSE06 made self-consistent with it."], "structure": {"cell": {"a": 7.931}, "sites": [["Ag", "8c", 0.25, 0.25, 0.25], ["Hf", "4a", 0, 0, 0], ["Te", "4b", 0.5, 0.5, 0.5], ["O", "24e", 0.2595, 0, 0]], "relaxed_in": "r²SCAN", "starting_structure": "a calculated one from the Alexandria database"}, "values": {"band_gap_eV": 3.34, "gap_type": "indirect", "valence_top_at": "X", "conduction_bottom_at": "Γ", "least_direct_gap_eV": 3.69, "least_direct_gap_at": "Γ", "band_gap_with_spin_orbit_eV": 3.32, "least_direct_gap_with_spin_orbit_eV": 3.69}, "ground_state": {"method": "r²SCAN", "program": "dft", "energy_above_hull_meV_per_atom": 35, "band_gap_eV": 2.22, "band_gap_with_spin_orbit_eV": 2.19, "magnetic_order": "none"}, "run_times": {"this_property": ["HSE06 single point (10 atoms, 4×4×4 k-mesh): 12 s on 16 vCPUs (Intel Xeon).", "HSE06 single point with band energies (10 atoms, 3×3×3 k-mesh, bands at 1 k-point): 4 s on 16 vCPUs (AMD EPYC).", "HSE06+SOC single point with band energies (10 atoms, 3×3×3 k-mesh, bands at 1 k-point): 39 s on 16 vCPUs (Intel Xeon).", "Together these used 15 vCPU-minutes."]}}